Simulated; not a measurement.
{"formula": "Ba2SrIn2Sb4", "space_group": "C2/m", "property": "Mössbauer parameters", "of": {"nucleus": "121Sb"}, "method": {"name": "r²SCAN+rVV10", "program": "dft", "known_error": "In our tests its isomer shifts missed 16 measured ones by 0.5 mm/s on average, and its quadrupole couplings missed 83 measured ones of various elements, three of them Sb's, by 10% in the median."}, "notes": ["The parameters are for atoms at rest. Velocities are for the γ ray of 37.13 keV. The coupling is eQVzz, for the ground level's tabulated quadrupole moment Q of −543 mb (Stone, IAEA, INDC(NDS)-0833, 2021). A site's number counts its element's sites in the structure's order.", "The isomer shift is against InSb, from the density at the nucleus by a straight line that is fitted to the measured shifts of 16 sites. In our tests that line put InSb itself at +0.47 mm/s, and not at zero. How well it ranks similar crystals hasn't been tested.", "Spin–orbit coupling is left out, which can move the gradients at and beside In and Sb. In our tests it moved some heavy elements' by next to nothing, and Bi's in Bi₂Se₃ by over half.", "Where the asymmetry is near 1, the signs and Vzz's axis say little."], "values": {"sites": {"Sb1": {"isomer_shift_mm_per_s": 0.22, "quadrupole_coupling_mm_per_s": 5.41, "Vzz_1e21_V_per_m2": -12.3, "asymmetry": 0.93, "Vzz_axis": "at 71° to its shortest bond (to In)"}, "Sb2": {"isomer_shift_mm_per_s": 0.16, "quadrupole_coupling_mm_per_s": -14.95, "Vzz_1e21_V_per_m2": 34.1, "asymmetry": 0.21, "Vzz_axis": "at 13° to its shortest bond (to In)"}}, "mean_isomer_shift_mm_per_s": 0.19}, "structure": {"cell": {"a": 17.344, "b": 4.67, "c": 8.231, "beta": 108.44}, "sites": [["Ba", "4i", 0.1276, 0, 0.5574], ["Sr", "2a", 0, 0, 0], ["In", "4i", 0.3338, 0, 0.0125], ["Sb", "4i", 0.2131, 0, 0.2086], ["Sb", "4i", 0.4825, 0, 0.2788]], "relaxed_in": "r²SCAN+rVV10", "starting_structure": "a calculated one from the Alexandria database"}, "ground_state": {"method": "r²SCAN+rVV10", "program": "dft", "energy_above_hull_meV_per_atom": 10, "magnetic_order": "none"}, "notes_on_the_results": {"notes": ["By Löwdin's projections, Sb1's valence shell holds 1.53 s and 3.71 p electrons, of which the p orbital along the axis of Vzz holds 1.32 electrons, and the two across it 1.19 each on average; Sb2's valence shell holds 1.53 s and 3.77 p electrons, of which the p orbital along the axis of Vzz holds 1.02 electrons, and the two across it 1.38 each on average. These counts move charge from anions to cations, so they compare only between sites with like neighbours, and to about 0.03 electron. In our tests such counts followed large changes of a gradient, but not always those of about 10%. In a few test crystals an s electron was worth about −19 mm/s of shift, and a p electron +1."]}, "run_times": {"this_property": ["r²SCAN+rVV10 single point with electric field gradients, 2 runs (9 atoms): 27 s (648 k-points) and 45 s (1,280 k-points) on 16 vCPUs (AMD EPYC).", "r²SCAN+rVV10 single point (9 atoms, 288 k-points): 21 s on 16 vCPUs (AMD EPYC).", "Together these used 25 vCPU-minutes."]}}